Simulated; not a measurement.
{"formula": "CaY2F8", "space_group": "C2/m", "property": "band gap under pressure", "method": {"name": "r²SCAN, from cells of slightly less and more volume with the shape and atoms relaxed, at 0 K", "program": "dft", "known_error": "In our tests of r²SCAN on nine mostly stiff crystals without moments, the gap's dE/d ln V was on average 1.0 eV from the measured one and its dE/dP 7 meV per GPa, though a soft crystal's error per GPa can be many times that."}, "notes": ["The remaining notes are on the crystal's structure and ground state.", "The gap of a halide in r²SCAN is typically 25 to 35% too narrow, by our tests."], "caution": "Some of these results are doubtful; see the notes after them.", "values": {"gap_slope_with_pressure_meV_per_GPa": 25.9, "gap_slope_with_log_volume_eV": -2.35, "least_direct_gap_slope_with_log_volume_eV": -1.71, "hydrostatic_bulk_modulus_GPa": 90.7}, "structure": {"cell": {"a": 6.805, "b": 10.029, "c": 4.189, "beta": 103.78}, "sites": [["Ca", "2a", 0, 0, 0], ["Y", "4h", 0, 0.3195, 0.5], ["F", "4g", 0, 0.2354, 0], ["F", "4i", 0.3676, 0, 0.1954], ["F", "8j", 0.1918, 0.1327, 0.5813]], "relaxed_in": "r²SCAN", "starting_structure": "a guess, made by putting other elements into another crystal's structure, and relaxing or resizing it with learned potentials"}, "ground_state": {"method": "r²SCAN", "program": "dft", "energy_above_hull_meV_per_atom": 64, "band_gap_eV": 7.84, "magnetic_order": "none"}, "notes_on_the_results": {"notes": ["With 2% less and more volume (steps of 0.02 in ln V), and the shape and atoms relaxed, the pressure changes by +1.90 and −1.72 GPa, which is a bulk modulus of 90.7 GPa. Each 1% of volume changes a by 0.31%, b by 0.24% and c by 0.40%, and the angles too.", "The r²SCAN gap changes by +45 meV when squeezed and by −49 meV when stretched, so dE/d ln V is −2.35 eV and dE/dP is 25.9 meV per GPa.", "The least direct gap changes by +32 meV when squeezed and by −36 meV when stretched, so its dE/d ln V is −1.71 eV and its dE/dP is 18.9 meV per GPa.", "In this method a strain lowers the structure's energy, so it is mechanically unstable, and these results are for it with its symmetry kept."]}, "run_times": {"this_property": ["r²SCAN relaxation in a fixed cell, 7 runs (11 atoms, 288 k-points): from 5 s to 18 s (both of those: 4 steps) on 16 vCPUs, summing to 70 s.", "r²SCAN single point with band energies, 3 runs (11 atoms, 80 k-points, bands at 64 k-points): 6 to 7 s each on 4 vCPUs (AMD EPYC), summing to 20 s.", "Together these used 20 vCPU-minutes."]}}